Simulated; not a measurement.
{"formula": "Ti2MoFe", "space_group": "P4/mmm", "property": "magnetic ordering temperature, exchange couplings and magnons", "method": {"name": "r²SCAN linear response, with a classical Monte Carlo", "program": "The DFT code and UppASD 6.0.2"}, "notes": ["The spins are turned slightly, with all the electrons free to relax, and the energy is mapped on E = −Σ J e·e over pairs of unit vectors, so a positive J favours parallel spins.", "The Curie–Weiss temperature is much rougher than an ordering temperature, and can have the wrong sign where couplings compete.", "A coupling's neighbours are the number of such pairs that an atom of its first site has, on average.", "The remaining notes are on the crystal's structure and ground state.", "r²SCAN puts the magnetic metals Cr, Fe and Co too low in energy beside many of their compounds, so one that has been made can seem unstable, most of all where that element is among its competing phases.", "r²SCAN can give a metal moments that are too large, or that the real one lacks, and can choose the wrong order."], "caution": "Some of these results are doubtful; see the notes after them.", "values": {"neel_temperature_K": 844, "mean_field_temperature_K": 1210, "curie_weiss_temperature_K": 1110, "model_keeps_the_order": true, "magnon_bandwidth_meV": 503, "fastest_magnon_speed_km_per_s": 29, "slowest_magnon_speed_km_per_s": 13, "mean_spins_by_hirshfeld_partitioning_μB": {"Fe": 1.96}, "chief_couplings": [{"pair": "Fe–Fe", "distance_Å": 3.09, "neighbours": 4, "spins": "parallel", "J_meV": 58.5}, {"pair": "Fe–Fe", "distance_Å": 4.37, "neighbours": 4, "spins": "parallel", "J_meV": 3.8}, {"pair": "Fe–Fe", "distance_Å": 6.16, "neighbours": 2, "spins": "opposed", "J_meV": 3.1}, {"pair": "Fe–Fe", "distance_Å": 6.18, "neighbours": 4, "spins": "parallel", "J_meV": 10.6}, {"pair": "Fe–Fe", "distance_Å": 6.89, "neighbours": 8, "spins": "opposed", "J_meV": -1.7}]}, "structure": {"cell": {"a": 3.091, "c": 6.158}, "sites": [["Ti", "2g", 0, 0, 0.2588], ["Mo", "1c", 0.5, 0.5, 0], ["Fe", "1d", 0.5, 0.5, 0.5]], "relaxed_in": "r²SCAN", "starting_structure": "a calculated one from the Alexandria database"}, "ground_state": {"method": "r²SCAN", "program": "dft", "energy_above_hull_meV_per_atom": 85, "magnetic_order": "antiferromagnetic"}, "notes_on_the_results": {"notes": ["In this calculation it is a metal. The moment on Ti (0.58 μB) counts as induced, and not as a spin. Induced moments are by Hirshfeld's partitioning. The spins of Fe are given the atoms' own moments, by Hirshfeld's partitioning, since the DFT code's figure for the moment that turns with each is much smaller, or of the other sign. The magnons depend on that choice, and are rough.", "All of one atom's couplings add up to: Fe +314 meV. In such a sum each counts as positive where it favours this order. The model fades them out between 12 and 24 Å, and each sum is of the faded ones, though the chief couplings are given whole. In the model, parallel spins lie 14 meV per spin above this order, with the structure held.", "In the model this order is stable against every small turn, so no spiral, canting or other order lies lower.", "The magnons are from linear spin-wave theory without anisotropy. The higher magnons would be broadened by the electrons' spin flips.", "The response is on a k-mesh of 784 points, with a smearing of 0.1 eV.", "A metal's distant couplings converge slowly. In our test on 142 metals of up to 16 atoms, by the force theorem, a k-mesh 1.5 times as fine, with the couplings faded out by 36 Å, changed the mean-field temperature by a median 1%. It changed those stiffnesses and magnon speeds that we would give as values by a median 3%, and one in ten by over 14%, and it reversed the order's stability against small turns in 9 of the metals."]}, "run_times": {"this_property": ["r²SCAN single point (8 atoms, 144 k-points, spin-polarised, light settings): 10 s on 4 vCPUs (AMD EPYC).", "r²SCAN single point with exchange couplings (8 atoms, 784 k-points, spin-polarised): 17 min on 4 vCPUs (Intel Xeon).", "UppASD, classical Heisenberg Monte Carlo temperature scan with the model's ground state and spin waves (2 spins and 950 couplings per cell, supercells of some thousands of spins): 12 min on 2 vCPUs (AMD EPYC).", "Together these used 91 vCPU-minutes."]}}